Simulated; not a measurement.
{"formula": "KTlO2", "space_group": "R-3m", "property": "point defect", "of": {"defect": "Mg on Tl's site"}, "method": {"name": "r²SCAN supercell at one k-point, searched from several starting structures in PBEsol, relaxed in VASP, given its energies by single points in our DFT code, corrected for its size, and set against HSE06's band edges", "program": "VASP 6.6.1 for the supercells' structures, with our DFT code for their energies, our DFT code for the band edges and the permittivity, and pydefect 0.10.1 for the correction", "known_error": "Twenty-four acceptors' levels were 0.26 eV from measured ones on average, and mostly too deep, and localised holes were up to 0.8 eV too deep; formation energies were 0.5 eV off for Schottky and Frenkel pairs, nearly all in halides, and a like calculation of neutral oxygen vacancies was 0.8 eV off. All those tests but the oxygen vacancies' had VASP's energies for the supercells, and not our DFT code's. The cells weren't relaxed again in our DFT code, which would usually change the energies only slightly. A capture's relaxation and emission peak are more sensitive to that."}, "notes": ["Charges from +3 to −1 were calculated, in a supercell of 64 atoms whose images lie 10.0 Å apart. There, at one mean-value k-point, away from Γ, VASP relaxed 16 defect structures with PBEsol, and then, with r²SCAN, the best at each charge that the defect held. A relaxation stops, often at its first step in the second functional, once it is predicted to gain under 4 meV more in the first or 8 meV in the second, and that gain is counted. One that runs out of steps may have up to 50 meV left. The size correction (after Kumagai and Oba) uses a static permittivity of 7.9 to 15.1 by axis.", "O₂ is taken as no richer than at 1000 K and 1 bar, and all else is at 0 K.", "The remaining notes are on the crystal's structure and ground state.", "The gap in r²SCAN is typically 20 to 30% too narrow, by our tests."], "caution": "Some of these results are doubtful; see the notes after them.", "structure": {"cell": {"a": 3.449, "c": 18.302}, "sites": [["K", "3a", 0, 0, 0], ["Tl", "3b", 0, 0, 0.5], ["O", "6c", 0, 0, 0.232]], "relaxed_in": "r²SCAN", "starting_structure": "a calculated one from the Materials Project"}, "values": {"host_band_gap_eV": 2.08, "stable_charges": null, "transition_levels": [{"charges": "+1/0", "above_valence_band_eV": null, "below_conduction_band_eV": null}, {"charges": "0/-1", "above_valence_band_eV": null, "below_conduction_band_eV": null}], "formation_energy_with_fermi_level_at_valence_band_top_eV": {"+1": null, "0": 1.72, "-1": 2.56}, "formation_energy_with_fermi_level_in_mid_gap_eV": 1.52, "growth_for_these_energies": {"favours_the_defect": "most", "chemical_potentials_from_elements_at_0_K_eV": {"Mg": -4.85, "Tl": -1.09}, "in_equilibrium_with": ["O₂ gas at 1000 K and 1 bar", "solid K₃TlO₃ (structure by analogy)", "solid MgO from the Materials Project"]}, "unpaired_electrons": {"+1": null, "0": 1, "-1": 0}, "capture_of_a_carrier": {"charge_before": 0, "captures": "electron", "zero_phonon_line_eV": 1.24, "relaxation_energy_eV": 0.87, "mean_phonon_energy_meV": 45, "huang_rhys_factor": 19.4, "classical_barrier_to_nonradiative_capture_eV": 0.04, "emission_peak_if_radiative_eV": null, "emission_width_at_300_K_eV": null}}, "ground_state": {"method": "r²SCAN", "program": "our DFT code", "energy_above_hull_meV_per_atom": 0, "magnetic_order": "none"}, "notes_on_the_results": {"notes": ["Aligned by the mean electrostatic potential, HSE06's valence-band top lies 0.64 eV below r²SCAN's, and its conduction-band bottom 0.15 eV above r²SCAN's, whose gap is 1.29 eV with the supercell's settings. These values leave out spin–orbit coupling, which narrows the ground state's gap by 0.05 eV. Unless it is said below, a deep level stays put while those edges move, so its depth changes by that edge's shift.", "The formation energies and levels are from single points in our DFT code with r²SCAN, at the same k-point, on the structures that VASP relaxed: the perfect cell's and the defect's at charges of +3, +2, +1, 0 and −1, and also as the trapped hole distorts it. The elements' energies are our DFT code's too, as the chemical potentials are. The structures, the spins, the orbitals that decide which states count and the relaxation that follows a capture are VASP's. So are r²SCAN's own gap and band edges above, and the energy by which the perfect crystal traps a carrier, which therefore compares only roughly with the energies here.", "The level (+1/0) isn't settled, since if the localised hole comes out too deep, it comes out too near the valence band. At the level (0/−1) the hole is localised on a pair of O that were 2.99 Å apart. Its energy is taken from the orbital that it empties, in the distorted cell with that orbital filled, since r²SCAN would spread it out, and moves with the valence-band top from r²SCAN to HSE06.", "At a charge of −1, it has 6 O at 2.22 Å, where Tl had 6 O at 2.32 Å. At a charge of +1, it has 6 O at 2.03 to 2.29 Å, where Tl had 6 O at 2.32 Å, and lies 0.4 Å off the site, and 2 O atoms have moved 0.8 Å towards the defect's site, and two O have formed a bond of 1.52 Å. At a charge of +2, with one unpaired electron and 73% of the atoms' spin on two O, it has 6 O at 1.99 to 2.23 Å, where Tl had 6 O at 2.32 Å, and lies 0.5 Å off the site, and 2 O atoms have moved 0.9 Å towards the defect's site, and two O have formed a bond of 1.39 Å. At a charge of 0 the defect has the localised hole. It is shared by two O, which close from 2.99 to 2.64 Å and hold 41% of its orbital each.", "At a charge of 0 the defect can capture an electron from the conduction-band bottom, which frees 1.24 eV. The atoms then move, by 3.0 amu^½ Å in mass-weighted distance, and give 0.87 eV to phonons, so the emission peaks at 0.37 eV. Of that relaxation, 0.27 eV is the correction for the cell's size, mostly for the ions' polarisation beyond it. The motion and its forces are only those within the cell. By the forces that set off that motion, the phonons' mean energy is 45 meV, and so the Huang–Rhys factor is 19. That makes the band 0.46 eV wide at half its height in the cold, and 0.55 eV at 300 K. The two states' parabolas cross 0.04 eV up, which is the classical barrier to capture without light. Any error in HSE06's gap passes into these energies. Stiff modes rule the phonons' mean energy, so the Huang–Rhys factor is a lower bound. By these energies so much of what the capture frees goes to phonons that it would hardly give light, so its peak and width are only for information. In our tests in GaN, this method's emission peaks were 0.15 to 0.9 eV too low.", "At a charge of +2 the last hole lies on the host, is repelled by the defect, and is bound by less than the valence-band top moves from r²SCAN to HSE06, so that charge isn't counted. By this method a hole also traps itself in the perfect crystal, by perhaps 0.26 eV, so no more than the rest of its depth binds it to the defect. Whether a charge more positive than +1 is stable isn't known, since that turns on an energy that this method can't give.", "The charge 0 is stable by only 0.15 eV, which is within this method's error, so it may not be stable at all. This Mg has no valence electron left to give once the defect's charge is −1, so at +1 the further holes are on the host's atoms. Only the nearest neighbours are listed, so longer bonds may be left out.", "With two or more holes, this defect may have a lower structure than the search found, since two O atoms can then bond, and not every pair was tried. So the values that this is likeliest to change aren't given, and the others are for the structures that were found."]}, "run_times": {"this_property": ["Our DFT code, r²SCAN single point (4 atoms, 196 k-points): 5 s on 4 vCPUs (AMD EPYC).", "Our DFT code, HSE06 single point (4 atoms, 256 k-points): 10 s on 16 vCPUs (AMD EPYC).", "Our DFT code, r²SCAN single point with band energies (4 atoms, 432 k-points, bands at 4 k-points): 5 s on 4 vCPUs (AMD EPYC).", "Our DFT code, r²SCAN DFPT Γ-point phonons, permittivity and Born charges with their ground state (4 atoms, 432 k-points, further k-points of its own for the field's response): 13 s on 16 vCPUs (AMD EPYC).", "pydefect, finite-size charge corrections, 22 runs: 2 to 4 s each on 4 vCPUs, summing to 46 s.", "Our DFT code, r²SCAN single point, 7 runs (64 atoms, 1 k-point): from 22 s (charged cell) to 40 s (spin-polarised) on 4 vCPUs (Intel Xeon), summing to 3.2 min.", "Our DFT code, r²SCAN single point with band energies (4 atoms, 432 k-points, bands at 26 k-points): 6 s on 4 vCPUs (Intel Xeon).", "Its runs, timed or not, include those on the perfect crystal, and any on an element, but not those behind its hull of competing phases."]}}